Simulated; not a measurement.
{"material": "amorphous Sn₇₄Si₁₀Al₉W₇ oxide", "family": "amorphous oxide semiconductors", "design": {"base": "Sn", "second": "Si", "second_percent": 10, "third": "W", "third_percent": 7, "fourth": "Al", "fourth_percent": 9}, "nominal_atomic_percent": {"Al": 2.98, "O": 66.94, "Si": 3.31, "Sn": 24.46, "W": 2.31}, "method": "One cell of this glass, which learned potentials quenched from the melt and DFT then relaxed. One cell's values scatter about the glass's. Springs kept the hot anions from pairing. So fast a quench leaves more disorder than a real glass has, and the composition may really crystallise or unmix. VASP then calculated the cells in r²SCAN+rVV10 at one k-point, without spin. A cell counts as relaxed if no force is over 0.15 eV/Å. A learned potential proposes how the ions follow a strain or a field, and directions in which it slides are pinned. That can leave one cell's modulus a fifth too high. The moduli are Voigt's averages, an upper bound. Neighbours are counted within 1.32 times the cation's usual distance to its three nearest anions, and their means are over the cations. The mean bond length averages each kind of bond's median. The formation energy is from the elements' crystals and molecules, whose runs had their own cutoff and k-meshes, with no correction. The electrons' responses are plain r²SCAN's. ε∞ is from our DFT code, by perturbation theory on a 3×3×3 mesh, with the cells as VASP had relaxed them. The ions' part of κ is VASP's, with Born charges from a finite field at one k-point. The spectrum is VASP's, of independent electrons on a 3×3×3 mesh, with the empty bands raised by HSE06's shift. Tauc's line is fitted where α is 30,000 to 200,000 per cm, and no gap is given where it ends well below the cells' lowest transitions. The index is at 633 nm, from our DFT code's ε∞, with that spectrum's dispersion.", "check_against_measurements": {"summary": "Against measurements on dense films and bulk glasses of oxides and oxynitrides, this method's mean error, and its root-mean-square error in a change, were: density 1% low and 5% (45 cases); Young's modulus 18% low and 21% (29 cases); index 1% high and 3% (34 cases); dielectric constant κ 3% low and 37% (76 cases); Tauc gap 13% low and 23% (31 cases, and 1 with no value). Over amorphous materials of all sorts, they were 1% high and 2% for 50 bond lengths, and 1% high and 13% for 53 coordination numbers. No formation energy or thermal conductivity was compared. Those cases had ε∞ from VASP's finite field at one k-point, so the index and κ with our DFT code's ε∞ haven't been compared with measurements.", "properties": {"density": {"bar": "met", "least_change_taken_as_resolved": "12%"}, "Young's modulus": {"bar": "missed, with an error in a change of 21% (23% among films), against a bar of 11% and 64% for predicting no change", "least_change_taken_as_resolved": "26%"}, "refractive index": {"bar": "missed, with an error in a change of 4.1% among films, against a bar of 3.5% and 19% for predicting no change", "least_change_taken_as_resolved": "7%"}, "dielectric constant κ": {"bar": "missed, with an error in a change of 37% (45% among films), against a bar of 15% and 90% for predicting no change", "least_change_taken_as_resolved": "57%"}, "mean bond length": {"bar": "missed, with an error in a change of 2.7% among films, against a bar of 2% and 22% for predicting no change", "least_change_taken_as_resolved": "4%"}, "mean coordination number": {"bar": "missed, with an error in a change of 13% (15% among films), against a bar of 10% and 69% for predicting no change", "least_change_taken_as_resolved": "17%"}}}, "atoms_in_the_cell": {"Al": 2, "O": 65, "Si": 4, "Sn": 24, "W": 2}, "density_g_per_cm3": 5.82, "youngs_modulus_gpa": 91.854, "mean_coordination": 5.312, "mean_bond_length_angstrom": 1.992, "formation_energy_ev_per_atom": -1.964, "static_dielectric_constant": 13.643, "refractive_index": 2.005, "bulk_modulus_gpa": 93.639, "shear_modulus_gpa": 34.363, "electronic_dielectric_constant": 3.86, "hse06_gap_between_levels_at_gamma_ev": 2.79, "failures": [], "structure_from_the_learned_potential": {"cubic_cell_side_angstrom": 10.807, "positions_angstrom": {"Al": [[8.01, 0.098, 6.83], [4.304, 3.17, 0.647]], "O": [[2.047, 9.07, 2.081], [3.328, 7.997, 5.624], [0.559, 7.929, 4.064], [9.496, 5.96, 0.091], [4.296, 3.716, 2.43], [1.738, 0.85, 8.275], [8.969, 8.434, 3.609], [8.38, 3.918, 8.912], [5.244, 10.297, 1.002], [4.494, 7.642, 1.508], [5.776, 2.212, 0.91], [7.282, 8.087, 1.769], [2.348, 3.687, 8.254], [7.557, 4.181, 0.465], [3.864, 9.377, 3.728], [0.263, 5.213, 4.376], [5.326, 3.737, 8.321], [7.521, 6.434, 4.734], [0.889, 9.834, 6.169], [6.464, 5.295, 2.497], [1.467, 3.146, 3.339], [3.061, 2.474, 10.622], [9.286, 5.644, 2.753], [9.562, 7.982, 6.093], [8.334, 1.253, 10.3], [6.739, 6.621, 10.577], [4.81, 4.777, 0.119], [2.096, 7.65, 10.159], [8.15, 10.602, 2.342], [1.281, 6.192, 1.523], [6.272, 10.776, 6.458], [10.727, 0.228, 10.689], [4.039, 1.166, 3.417], [7.018, 4.223, 6.17], [9.039, 10.211, 7.992], [5.385, 0.999, 8.996], [1.845, 0.796, 1.559], [4.89, 5.431, 5.631], [0.233, 2.678, 9.504], [0.348, 5.407, 8.934], [8.836, 0.015, 5.288], [10.594, 0.118, 3.441], [4.421, 2.656, 6.064], [5.926, 7.88, 6.292], [3.784, 10.708, 6.308], [0.042, 3.474, 0.937], [6.882, 6.137, 7.949], [6.492, 9.419, 3.968], [4.579, 8.536, 9.537], [1.283, 6.868, 6.698], [3.239, 6.038, 3.399], [7.289, 9.619, 10.268], [2.613, 8.874, 7.942], [6.888, 2.177, 3.958], [2.7, 10.25, 10.315], [7.794, 1.828, 7.213], [2.544, 4.138, 5.455], [10.213, 8.033, 9.16], [10.805, 3.439, 7.141], [9.557, 2.75, 5.003], [8.691, 2.555, 2.052], [3.605, 6.313, 7.774], [10.121, 8.73, 0.778], [1.701, 1.575, 5.56], [9.394, 5.515, 6.478]], "Si": [[2.997, 8.844, 9.572], [2.733, 7.46, 7.048], [7.663, 9.176, 2.95], [0.802, 3.884, 8.539]], "Sn": [[7.991, 6.186, 1.324], [10.369, 6.844, 7.605], [9.224, 3.033, 10.703], [0.345, 7.019, 10.766], [5.811, 8.382, 0.233], [3.414, 2.861, 4.102], [3.544, 10.556, 2.095], [5.119, 9.425, 5.362], [6.447, 0.67, 10.592], [10.243, 9.45, 4.852], [4.533, 5.761, 1.941], [5.771, 1.871, 7.281], [0.394, 10.165, 1.697], [6.813, 3.276, 2.331], [6.543, 4.884, 9.513], [8.722, 3.592, 6.877], [0.651, 3.407, 5.21], [1.661, 1.232, 10.309], [3.763, 4.432, 7.092], [0.366, 4.699, 2.389], [8.704, 1.305, 3.669], [2.518, 7.824, 3.683], [9.287, 9.815, 9.861], [9.535, 6.553, 4.567]], "W": [[6.462, 6.099, 6.155], [2.087, 0.229, 6.674]]}}, "structure_relaxed_by_dft": {"cubic_cell_side_angstrom": 10.806, "positions_angstrom": {"Al": [[8.01, 0.092, 6.83], [4.313, 3.157, 0.658]], "O": [[2.044, 9.07, 2.082], [3.317, 7.99, 5.618], [0.564, 7.936, 4.072], [9.482, 5.992, 0.091], [4.259, 3.717, 2.426], [1.768, 0.863, 8.28], [8.975, 8.426, 3.593], [8.376, 3.906, 8.916], [5.24, 10.294, 0.999], [4.497, 7.635, 1.493], [5.793, 2.21, 0.927], [7.274, 8.088, 1.766], [2.352, 3.699, 8.253], [7.578, 4.178, 0.472], [3.885, 9.366, 3.717], [0.258, 5.231, 4.391], [5.329, 3.733, 8.323], [7.507, 6.431, 4.716], [0.867, 9.843, 6.173], [6.452, 5.29, 2.495], [1.448, 3.145, 3.337], [3.078, 2.473, 10.602], [9.258, 5.615, 2.766], [9.55, 7.984, 6.093], [8.336, 1.251, 10.316], [6.734, 6.615, 10.575], [4.818, 4.762, 0.114], [2.096, 7.639, 10.15], [8.143, 10.608, 2.338], [1.267, 6.207, 1.536], [6.274, 10.774, 6.457], [10.73, 0.235, 10.684], [4.032, 1.164, 3.423], [7.013, 4.201, 6.17], [9.045, 10.209, 7.993], [5.404, 1.008, 8.992], [1.851, 0.809, 1.562], [4.898, 5.426, 5.623], [0.239, 2.665, 9.496], [0.335, 5.409, 8.952], [8.843, 0.015, 5.291], [10.599, 0.114, 3.438], [4.411, 2.647, 6.064], [5.921, 7.871, 6.309], [3.78, 10.702, 6.274], [0.05, 3.512, 0.914], [6.888, 6.132, 7.962], [6.503, 9.407, 3.982], [4.583, 8.541, 9.527], [1.269, 6.865, 6.714], [3.238, 6.037, 3.394], [7.297, 9.616, 10.267], [2.61, 8.885, 7.935], [6.886, 2.164, 3.951], [2.688, 10.245, 10.318], [7.808, 1.82, 7.212], [2.541, 4.153, 5.458], [10.218, 8.047, 9.153], [0.001, 3.462, 7.145], [9.561, 2.747, 5.006], [8.732, 2.556, 2.068], [3.603, 6.318, 7.776], [10.12, 8.734, 0.782], [1.692, 1.583, 5.561], [9.356, 5.522, 6.483]], "Si": [[2.997, 8.842, 9.569], [2.726, 7.462, 7.047], [7.663, 9.174, 2.945], [0.806, 3.89, 8.548]], "Sn": [[7.984, 6.191, 1.33], [10.35, 6.841, 7.607], [9.239, 3.029, 10.69], [0.343, 7.022, 10.762], [5.818, 8.38, 0.22], [3.401, 2.859, 4.106], [3.55, 10.556, 2.1], [5.12, 9.412, 5.364], [6.448, 0.665, 10.597], [10.239, 9.443, 4.848], [4.524, 5.755, 1.933], [5.783, 1.882, 7.27], [0.401, 10.169, 1.694], [6.848, 3.281, 2.332], [6.546, 4.879, 9.516], [8.728, 3.587, 6.877], [0.652, 3.422, 5.216], [1.668, 1.235, 10.311], [3.769, 4.438, 7.093], [0.359, 4.705, 2.397], [8.714, 1.3, 3.673], [2.517, 7.822, 3.681], [9.292, 9.819, 9.866], [9.52, 6.556, 4.568]], "W": [[6.47, 6.092, 6.162], [2.086, 0.227, 6.674]]}}, "run_times": ["melt and quench on the learned potential PET-MAD-S 1.6, 6 runs (97 to 102 atoms): 1,895 to 4,692 s each on 16 vCPUs (AMD EPYC, Intel Xeon).", "r²SCAN response to a field in our DFT code, 4 runs (97 to 102 atoms): 28 to 32 s each on one H100."]}